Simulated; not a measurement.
{"formula": "InSb", "space_group": "P6_3mc", "property": "point defect", "of": {"defect": "In on Sb's site"}, "method": {"name": "r²SCAN+rVV10 supercell at one k-point, searched from several starting structures in PBEsol, corrected for its size, and set against HSE06's band edges", "program": "VASP 6.6.1, with our DFT code for the band edges and the permittivity, and pydefect 0.10.1 for the correction", "known_error": "This sort of defect wasn't checked systematically, but donors' levels deeper than 0.1 eV were 0.4 eV from measured ones on average, and anion vacancies' 0.6 eV; formation energies were 0.5 eV off for Schottky and Frenkel pairs, nearly all in halides, and a like calculation of neutral oxygen vacancies was 0.8 eV off."}, "notes": ["The remaining notes are on the crystal's structure and ground state.", "A real form can lie above another if it is made at high pressure or temperature. DFT can also misrank two forms, as r²SCAN puts rutile above anatase, and hcp Co above bcc.", "With spin–orbit coupling a gap in r²SCAN+rVV10 is usually too narrow, so it needn't be nearer the real one than the gap without."], "caution": "Some of these results are doubtful; see the notes after them.", "structure": {"cell": {"a": 4.597, "c": 7.575}, "sites": [["In", "2b", "1/3", "2/3", 0], ["Sb", "2b", "1/3", "2/3", 0.3737]], "relaxed_in": "r²SCAN+rVV10", "starting_structure": "a calculated one from the Materials Project"}, "values": {"host_band_gap_eV": 0.37, "stable_charges": [0, -1, -2], "transition_levels": [{"charges": "0/-1", "above_valence_band_eV": 0.09, "below_conduction_band_eV": 0.28, "kind": "probably a shallow acceptor"}, {"charges": "-1/-2", "above_valence_band_eV": 0.35, "below_conduction_band_eV": 0.02}], "formation_energy_with_fermi_level_at_valence_band_top_eV": {"0": 1.47, "-1": 1.56, "-2": 1.91}, "formation_energy_with_fermi_level_in_mid_gap_eV": 1.38, "growth_for_these_energies": {"favours_the_defect": "most", "chemical_potentials_from_elements_at_0_K_eV": {"In": 0.0, "Sb": -0.39}, "in_equilibrium_with": ["elemental In"]}, "opposite_growth": {"chemical_potentials_from_elements_at_0_K_eV": {"In": -0.39, "Sb": 0.0}, "in_equilibrium_with": ["elemental Sb"], "adds_to_formation_energy_eV": 0.77}, "unpaired_electrons": {"0": 0, "-1": 1, "-2": 0}}, "ground_state": {"method": "r²SCAN+rVV10", "program": "our DFT code", "energy_above_hull_meV_per_atom": 9, "magnetic_order": "none"}, "notes_on_the_results": {"notes": ["Charges from +2 to −2 were calculated, in a supercell of 48 atoms whose images lie 11.9 Å apart. There, at one mean-value k-point, away from Γ, VASP relaxed 15 defect structures with PBEsol, and then, with r²SCAN+rVV10, the best at each charge that the defect held. A relaxation stops, often at its first step in the second functional, once it is predicted to gain under 4 meV more in the first or 8 meV in the second, and that gain is counted. One that runs out of steps may have up to 50 meV left. The size correction (after Kumagai and Oba) uses a static permittivity of 14.0 to 15.3 by axis, from our DFT code's perturbation theory with r²SCAN. That functional gives this crystal a direct gap of only 0.14 eV, so the permittivity is a rough one, from a coarse k-mesh that avoids the points of high symmetry.", "Aligned by the mean electrostatic potential, HSE06's valence-band top lies 0.12 eV below r²SCAN+rVV10's, and its conduction-band bottom 0.11 eV above r²SCAN+rVV10's, whose gap is 0.13 eV with the supercell's settings. Spin–orbit coupling is left out, and may narrow that gap by up to a few tenths of an eV. Unless it is said below, a deep level stays put while those edges move, so its depth changes by that edge's shift.", "At a charge of 0 and −1 the hole has a wide orbital made of the band's own states, so that hole's energy is counted from the valence-band top, and moves with it from r²SCAN to HSE06.", "At a charge of −2, it has 4 In at 2.70 Å, where Sb had 4 In at 2.82 Å. At a charge of −1, with one unpaired electron and 34% of the atoms' spin on two In, it has 4 In at 2.71 to 2.80 Å, where Sb had 4 In at 2.82 Å. At a charge of 0, it has 4 In at 2.71 to 2.93 Å, where Sb had 4 In at 2.82 Å.", "That near the conduction-band bottom, and at so high a charge, (−1/−2) may not lie in the gap at all, given the error of the correction for the cell's size.", "With the Fermi level at the valence-band top, the formation energy is 2.03 eV at a charge of +2 and 1.64 eV at +1. By these runs those charges are never stable, and in a larger cell the defect may not keep them.", "The level (0/−1) is probably shallow, since nearly all of its depth is the correction for the cell's size. Only the nearest neighbours are listed, so longer bonds may be left out.", "The remaining notes are on the crystal's structure and ground state.", "The crystal lies 9 meV per atom above another structure of this formula, a measured one (COD 9008853) in space group F-43m.", "In r²SCAN+rVV10, a gap as narrow as this crystal's is often half the real one, or less."]}, "run_times": {"this_property": ["Our DFT code, r²SCAN single point, 2 runs (4 atoms): 12 s (75 k-points) and 14 s (320 k-points) on 4 vCPUs (Intel Xeon).", "Our DFT code, r²SCAN single point with band energies, 3 runs (4 atoms, 196 k-points): from 5 s (bands at 4 k-points) to 25 s (bands at 90 k-points) on 4 vCPUs, summing to 43 s.", "Our DFT code, HSE06 single point (4 atoms, 144 k-points): 15 s on 16 vCPUs (AMD EPYC).", "Our DFT code, HSE06 single point with band energies, 2 runs (4 atoms, 144 k-points, bands at 3 k-points): 29 to 39 s each on 16 vCPUs.", "Our DFT code, r²SCAN DFPT permittivity and Born charges with their ground state (4 atoms, 75 k-points): 98 s on 4 vCPUs (AMD EPYC).", "Our DFT code, r²SCAN DFPT Γ-point phonons with their ground state (4 atoms, 75 k-points): 3.7 min on 4 vCPUs (AMD EPYC).", "pydefect, finite-size charge corrections, 15 runs: 2 to 3 s each on 4 vCPUs (AMD EPYC), summing to 34 s.", "Its runs, timed or not, include those on the perfect crystal, and any on an element, but not those behind its hull of competing phases."]}}